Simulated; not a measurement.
{"film": "Rh", "face": "Rh(100)", "precursor": "Rh(acac)(cod)", "co_reactants": ["H2"], "abbreviations": {"Hacac": "acetylacetone (enol), C5H8O2", "acac": "acetylacetonate, C5H7O2", "cod": "1,5-cyclooctadiene, C8H12"}, "about": "A calculated cycle of thermal atomic layer deposition (ALD), in growth on one face of the film itself, so it says nothing of nucleation on another material. Its values are calculated, and use a measurement only where they say so. The precursor and the process may never have been tried, and volatility wasn't calculated. * marks an adsorbed species, (g) a gas and (s) a solid. Formulas show which atoms are joined, and no multiple bonds.", "caveat": "In rev-vdW-DF2's tests of this slab with Cl, CO and an adatom, a finer k-mesh than the energies' moved an energy of adsorption by up to 0.01 eV (0.6%), a wider cell (where the site was the same) by 0.007 eV (0.4%), and more held layers by 0.02 eV (1.1%), where the percentages are of those energies' mean size.", "series": ["Thermal ALD on Rh(100) with H2, in which the metal's precursor changes", "Thermal ALD on Rh(100) from Rh(acac)(cod), in which the co-reactant changes", "Thermal ALD from Rh(acac)(cod) and H2, in which the film or its face changes"], "conditions": "Rh(acac)(cod) at 10 Pa for 2 s, then H2 at 100 Pa for 10 s, each followed by 5 s in vacuum.", "method": {"slab": "The slab was cut from the crystal at rev-vdW-DF2's lattice (a = 3.811 Å), and is 7.6 Å thick, with its lowest 60% of atoms held. In rev-vdW-DF2 its surface energy is 14% above that of the lowest face that was tried, (111).", "dft": "Plane-wave PAW DFT in our DFT code. Each adsorbed fragment and each step was calculated alone on a slab about 11 to 14 Å wide. Learned potentials proposed poses and paths, and rev-vdW-DF2 gave the structures and the adsorbates' harmonic vibrations. r²SCAN+rVV10, optB88-vdW and RPBE are single points on those. optB88-vdW is close kin to rev-vdW-DF2, so their agreement shows little. RPBE has no dispersion, and can leave a molecule unbound on those structures, which acts as a false barrier to its landing, so its kinetics means little for bulky precursors.", "network": "The steps were listed by rule: the loss of each ligand, the scissions of small fragments, chosen transfers of H and of ligands, and the ways to volatile products. A step outside that list may be faster. A metal complex or silane that any of our cycles doses is taken only in the pose in which it lands, even where a step makes it on the face. Some have a form that is lower by 0.2 to about 2 eV, so such a step can be far too slow. A larger ligand breaks down only by the one or two routes that a rough search with the learned potential PET-MAD found easiest, and takes H in one order. That choice matters: for one Ru precursor, adding other cycles' carbon fragments cut the growth 7 to 600 times, and the precursor's own deposition thousands of times.", "rates": "Harmonic transition-state theory, on the adsorbates' own modes less a saddle's lowest, with those under 50 cm⁻¹ raised to that, and ideal gases with their full entropy. There's no tunnelling, and equivalent paths count once. Diffusion and a molecule's landing in its adsorbed state are assumed to have no barrier. An atom joins or leaves a solid, with no barrier, as a bare adatom. On a flat face a lone one usually lies well above the solid, so the last ligand may leave more easily at a real step or island. A metal atom can also do so with one of the face's O, as at a kink, and in a further run with one halogen. Either can give etching, which may or may not be real. Where DFT's layers of a compound film's own elements, or of Al or Zn, gather into islands, atoms also pass straight between those and the solids, which can speed etching as well as growth, though a step's values are a lone adatom's. Other atoms first have to leave theirs.", "simulation": "Our own mean-field rate equations, with 15 sites a nm² and nothing fitted to measurements, ran from the clean face for up to 100 cycles. Residues can go on building up for thousands, so even a growth that isn't marked as still changing may later fall, or stop. By-products never return, one with a metal, Si or B but no C or H leaves no faster than its vapour pressure in that functional allows (where it isn't also a reactant, and the calculated solids and 100 Pa of O2 can make it up; RPBE's is often many powers of ten above the others', and can give false etching), and the face keeps its structure. In a cycle, residues stay on top and block the face, and a solid that their chemical potentials favour is only noted. The precursor was also run by itself, on the steps that all its cycles on this face share, and once more with its metal's carbides, nitrides, oxides and phosphides free to grow and one atomic layer of the film within reach. Any carbon of its own can also become graphite, with no barrier, in a third such run, and in no other. In those three its own O, and its N except on a nitride, are crowded as its other fragments are. No other solid has a surface of its own, so the model can miss the growth of an oxide that ends a real window. The cycles ended sooner only where they repeated exactly, or were very slow to integrate. Any others are marked as still changing if their deposit varied by over 5% plus 0.005 atoms a nm² in the last 30, unless they swing. A swing's mean can depend on the time steps. Bare foreign adatoms that are under 1e-20 a site name no solid, unless the face also holds islands of them, or bare carbon chains.", "crowding": "A fragment's binding weakens as in DFT's layers of it, or of one with the same two or more atoms other than H, and steeply beyond the densest, which a small cell can make too sharp for a large ligand. Any other, and NH3, is raised by the layer's spreading pressure times its van der Waals footprint, and if it's volatile by at most its binding. Any attraction in DFT's layers is left out, unless single atoms gather into islands. A gas with a calculated vapour pressure counts as volatile above 1e-4 Pa, a sharp switch that can itself start or stop the growth. Only this cycle's own layers lend their curves, so another cycle on this face may crowd the same fragment differently. A molecule that may lie on top of the layer takes almost no room, so one that evaporates slowly can pile up past a layer. A metal complex's saddle is raised as its reactants are, and any other by the mean of its two sides. There are no hydrogen bonds between unlike species, so NH3 and H2O are hindered too much. In 5678 of our rev-vdW-DF2 calculations of a fragment or a saddle in a layer of another, made after this rule was chosen, the mean rise was 0.52 eV, and 0.80 eV by this rule, whose mean error was 0.50 eV (77% of the rises' mean size). 40% of those layers were of O, CO, Cl or F, and 75% on pure metals. A full layer can jam, since a step's products need their whole size in it, which can give a false lack of growth. Growth can be very sensitive to those sizes: making one residue 7% smaller cut one cycle's a hundredfold, and giving fragments that differ only in H their own sizes, in place of one, moved some onsets by over 200 K, in several functionals alike. The model also assumes that H crowds only H, that bare metal atoms crowd only each other, that a co-reactant's own O, N, halogen, Si, B, Al or Zn species crowd only each other (but for O beside a halide or oxide precursor), and that all the rest crowd each other. In DFT's layers those groups do crowd each other. The assumption stands in for a real layer's defects and for reactions on top of it, so the groups' amounts can add up to more than a real face holds. One further run has a single group. Where a layer was calculated in two cells, and its lone fragment binds more strongly in the wider one than in the narrower, that gain is left out, as is any smaller repulsion."}, "checks_against_measurements": ["This model missed our pass mark against published processes (70% of each outcome right, and temperatures within 50 K, better than guessing their median and 75% in order). So did an earlier version, whose cases guided its changes. It ran at its own doses, on flat faces, and is fitted to no case, but wasn't built blind to any. Growth counted, self-limited or not, at any temperature that the paper tried, unless one foreign solid stayed favoured. The figures are rev-vdW-DF2's. Its new cases are too few for a pass. Of 6 processes that grew the metal, it grew it in 3, but all of those are just old cases with one more dose. In 6 that grew an oxide or a nitride, it grew no metal, but nothing else either. For 7 precursors, its temperatures of decomposition were a mean 219 K from the published ones (42% of the absolute temperature; +162 K with its sign), or 120 K (23%; +40 K) if their carbon can become graphite, against 85 K for guessing their median. Many of the published ones are only upper bounds, and one is disputed. On the old cases, which are no test of the changes, it grew the metal in 19 of the 24 that did (RPBE in 4, and rev-vdW-DF2 in 2 if every adsorbate crowds every other), and wrongly in 3 of the 11 that didn't. It was off by 78 K (16%; +58 K) in 18 lowest reported temperatures of growth, against 47 K for guessing, and by 267 K (50%; +255 K) in 8 of decomposition, or 126 K (24%; +37 K) with graphite, against 86 K. Temperatures outside 50 to 650 °C count as those ends, and without graphite 9 of the 15 precursors didn't decompose below 650 °C. Most of the processes that grew the metal burn the ligands of Ru, Rh or Ir, and none confirms the model's growth from a chloride, or of a silicide or an aluminide.", "The model also missed our pass mark on published processes for Co, Cu, Ni, Pt, W and four nitrides, with no silicide or aluminide among them. They were listed beforehand, but the model was then changed after runs on closely related cycles, and a few weren't calculated. In rev-vdW-DF2 it grew the metal in 13 of 15 that did (7 if every adsorbate crowds every other, and 4 in RPBE), though two of those were only a Cu precursor's own decomposition. The count stayed at 13 until more of nitrogen's steps were added, which made it 14, but that came after these results had been seen, so the gain is no test. It grew the metal in just 2 of 12 more that had been set aside as poorer tests. It grew a conducting nitride in 2 of 10 that did, and only from 450 °C. Of 28 that gave an oxide, another nitride or nothing, it wrongly grew the conductor in 11 (4 with that crowding), and nothing in 14. With O₂ or O₃ as the only co-reactant, all 12 processes of Co, Cu, Ni and W really gave oxides, but it gave the metal in 7. It was off by a mean 122 K (23% of the absolute temperature; +89 K with its sign) in 11 lowest reported temperatures of growth, most of all on the nitrides, against 79 K for guessing their median. In 11 temperatures of decomposition, many only bounds and none on Cu or Ni, it was off by 264 K (51%; +264 K), or 135 K (26%; +84 K) with graphite, against 66 K. Those figures count as 650 °C the 2 that didn't grow below that, and the 7 that didn't decompose (1 with graphite).", "Against the tabulated enthalpies of 26 whole reactions of 12 precursors (halides, carbonyls and RuO₄), for each molecule of precursor, the mean absolute error was 1.57 eV (47% of the mean size) in rev-vdW-DF2, 1.59 (47%) in r²SCAN+rVV10, 1.94 (57%) in optB88-vdW and 1.76 (52%) in RPBE. Every one was too far uphill in every method, so the methods' spread doesn't show this error. VASP repeated three of them in all but RPBE, and was a further 0.05 to 0.36 eV uphill (2% to 13% of the error). In rev-vdW-DF2, 93 differences between them of over 0.3 eV (5.1 on average) were 15% off, and 95% had the right sign. So rev-vdW-DF2 missed our pass mark (0.5 eV and 15%). For 3 that burn two precursors' ligands, the mean absolute error was 5.53 eV (8.9% of the mean size) in rev-vdW-DF2, 4.46 (7.1%) in r²SCAN+rVV10, 5.67 (9.1%) in optB88-vdW and 4.88 (7.8%) in RPBE. So rev-vdW-DF2 missed our pass mark (the same).", "Against 15 barriers of small molecules on Ru, Rh, Ir and NiAl, derived from measurements (three are those of functionals that match molecular beams, one of them RPBE), the mean absolute error was 0.41 eV (46% of the mean size) in rev-vdW-DF2, 0.50 (55%) in r²SCAN+rVV10, 0.35 (39%) in optB88-vdW and 0.16 (18%) in RPBE. On average rev-vdW-DF2 put the 7 from the gas 0.56 eV (77%) too low, the 5 splittings on the surface 0.29 eV (31%) too low and the 3 recombinations 0.28 eV (22%) too high. In rev-vdW-DF2, 29 differences between them of over 0.2 eV (0.87 on average) were 58% off, and 86% had the right sign. So rev-vdW-DF2 missed our pass mark (0.2 eV and 25%, with differences under 50% off and 85% right in sign). RPBE met it. Trends between faces are barely tested. No measured case had a halogen, a precursor or a large ligand, or was on Mo or a silicide.", "Against 9 binding energies of H, O and small molecules on Ru, Rh and Ir, derived from measurements, the mean absolute error was 0.33 eV (29% of the mean size) in rev-vdW-DF2, 0.49 (43%) in r²SCAN+rVV10, 0.33 (29%) in optB88-vdW and 0.29 (25%) in RPBE. In rev-vdW-DF2, all of them were too strong. RPBE's error is mostly that of NH₃ and two alkanes, which it binds too weakly or not at all. In rev-vdW-DF2, 7 differences between them of over 0.2 eV (0.61 on average) were 25% off, and 100% had the right sign. So rev-vdW-DF2 missed our pass mark (0.2 eV and 25%, with differences under 50% off and 85% right in sign). Trends between faces are barely tested. No measured case had a halogen, a precursor or a large ligand, or was on Mo or a compound."], "this_network": {"fragments": 101, "steps": {"with a saddle": 128, "with no saddle on their lowest proposed path": 1, "with an estimated top": 3}, "layers": 12}, "how_steps_are_given": "Each functional's list is the reaction energy and the barrier (electronic, in eV), and log10 of the rate constant per second at 200, 300 and 400 °C. All are for the bare face, and count from reactants that lie apart, so crowding changes them. A rate is the constant times each reactant's coverage, and a landing's is for one site at its dose's pressure. The bonds and the prefactor are rev-vdW-DF2's, and the prefactor goes with the electronic barrier at 300 °C. The lists of fastest steps rank only scissions, chosen transfers and desorption, and not additions or most other reverse steps, which may be faster.", "cycle": {"simulation": "rev-vdW-DF2's at 400 °C", "outcome": "no growth of Rh", "route": "A closed route for one unit of film, which doesn't run at any useful rate. It's pieced together from the commonest steps in any of that simulation's cycles, with a preference for taking up a co-reactant and for ordinary by-products.", "net": {"reaction": "Rh(acac)(cod)(g) + 25/2 H2(g) → Rh(s) + 2 CO(g) + 11 CH4(g)", "electronic energy, and free energy at 200, 300 and 400 °C with each gas at 1 bar, in eV": {"rev-vdW-DF2": [-8.04, -7.51, -7.71, -7.86], "r²SCAN+rVV10": [-9.01, -8.49, -8.69, -8.84], "optB88-vdW": [-8.07, -7.54, -7.74, -7.89], "RPBE": [-10.23, -9.7, -9.9, -10.05]}, "agreement": "The functionals agree on the sign at 300 °C, where they differ by up to 2.19 eV, or 26% of its mean size.", "by_other_methods": {"about": "Enthalpy at 298 K, partly from measurement. The gases and the solid's free atoms are in each method, in Gaussians, with rev-vdW-DF2's vibrations. The atoms condense by their elements' measured enthalpies of sublimation (CRC Handbook, 2000), and a compound forms from its elements in rev-vdW-DF2. It has no spin–orbit coupling, whose lowering of a heavy atom would put deposition further downhill. No rate or simulation uses it. Against the tabulated enthalpies of 12 reductions of gaseous halides and oxides by H₂, the mean absolute error was 0.46 eV (20% of the mean size) in ωB97M-V, 0.55 (23%) in ωB97M(2) and 0.35 (15%) in CCSD(T). So ωB97M-V missed our pass mark (0.5 eV and 15%). On the 26 reactions by which the slabs' methods were checked, the mean absolute error was 0.72 eV (21% of the mean size) in ωB97M-V, 0.85 (25%) in ωB97M(2) and 0.32 (9.4%) in CCSD(T). On the 3 that burn ligands, the mean absolute error was 1.68 eV (2.7% of the mean size) in ωB97M-V, 1.68 (2.7%) in ωB97M(2) and 0.32 (2.1%) in CCSD(T) (on the 1 that gave a value). No scored case had Rh or Ir.", "enthalpy_at_25_°C_eV": {"CCSD(T)": -8.12, "ωB97M-V": -8.69, "ωB97M(2)": -8.19}}}, "doses": [{"dose": "Rh(acac)(cod)", "sum": "Rh(acac)(cod)(g) → Rh(s) + CCCHCHCC* + 2 CO(g) + 17/2 H2(g) + 5 C*", "steps": [{"step": "Rh(acac)(cod)(g) → Rh(acac)(cod)*", "rev-vdW-DF2": [-3.26, 0.0, 3.7, 3.6, 3.6], "r²SCAN+rVV10": [-4.0, 0.0, 3.7, 3.6, 3.6], "optB88-vdW": [-3.23, 0.0, 3.7, 3.6, 3.6], "RPBE": [0.02, 0.02, -2.8, -2.8, -2.7]}, {"step": "Rh(acac)(cod)* → Rh(cyclo[CCH2CH2CHCHCH2CH2CH])(acac)* + H*", "rev-vdW-DF2": [-0.65, 0.1, 12.7, 12.8, 12.8], "r²SCAN+rVV10": [-0.77, 0.08, 13.0, 12.9, 12.9], "optB88-vdW": [-0.56, 0.17, 12.0, 12.2, 12.3], "RPBE": [-0.36, 0.21, 11.6, 11.8, 11.9], "bonds_at_the_saddle": "C–H 1.44 Å", "log10_prefactor": 13.6}, {"step": "Rh(cyclo[CCH2CH2CHCHCH2CH2CH])(acac)* → Rh(acac)* + cyclo[CCH2CH2CHCHCH2CH2CH]*", "note": "Its top is the highest of several saddles.", "rev-vdW-DF2": [0.29, 1.46, -0.7, 1.9, 3.7], "r²SCAN+rVV10": [0.21, 1.45, -0.7, 1.9, 3.7], "optB88-vdW": [0.37, 1.45, -0.6, 1.9, 3.7], "RPBE": [0.43, 1.62, -2.4, 0.4, 2.5], "bonds_at_the_saddle": "Rh–C 2.47 Å", "log10_prefactor": 14.7}, {"step": "cyclo[CCH2CH2CHCHCH2CH2CH]* → cyclo[CCH2CH2CHCHCH2CHCH]* + H*", "rev-vdW-DF2": [-0.59, 0.08, 12.9, 12.9, 12.9], "r²SCAN+rVV10": [-0.67, 0.03, 13.0, 13.1, 13.1], "optB88-vdW": [-0.52, 0.16, 12.0, 12.2, 12.3], "RPBE": [-0.45, 0.19, 11.7, 11.9, 12.0], "bonds_at_the_saddle": "C–H 1.37 Å", "log10_prefactor": 13.6}, {"step": "cyclo[CCH2CH2CHCHCH2CHCH]* → cyclo[CCH2CH2CHCCH2CHCH]* + H*", "rev-vdW-DF2": [-0.23, 0.29, 11.1, 11.5, 11.7], "r²SCAN+rVV10": [-0.29, 0.28, 11.2, 11.5, 11.8], "optB88-vdW": [-0.19, 0.34, 10.6, 11.0, 11.4], "RPBE": [-0.14, 0.37, 10.3, 10.8, 11.2], "bonds_at_the_saddle": "C–H 1.59 Å", "log10_prefactor": 14.0}, {"step": "cyclo[CCH2CH2CHCCH2CHCH]* → cyclo[CCH2CHCHCCH2CHCH]* + H*", "rev-vdW-DF2": [-0.2, 0.37, 10.1, 10.6, 10.9], "r²SCAN+rVV10": [-0.26, 0.35, 10.3, 10.7, 11.0], "optB88-vdW": [-0.15, 0.45, 9.3, 9.9, 10.3], "RPBE": [0.0, 0.55, 8.2, 9.0, 9.5], "bonds_at_the_saddle": "C–H 1.39 Å", "log10_prefactor": 13.8}, {"step": "cyclo[CCH2CHCHCCH2CHCH]* → cyclo[CCH2CHCHCCHCHCH]* + H*", "rev-vdW-DF2": [-0.11, 0.54, 8.7, 9.5, 10.0], "r²SCAN+rVV10": [-0.18, 0.53, 8.9, 9.6, 10.1], "optB88-vdW": [-0.05, 0.62, 7.8, 8.7, 9.4], "RPBE": [-0.03, 0.63, 7.8, 8.7, 9.4], "bonds_at_the_saddle": "C–H 1.57 Å", "log10_prefactor": 14.2}, {"step": "Rh(acac)* → Rh(CH3C(O)CHC(CH2)O)* + H*", "rev-vdW-DF2": [-0.39, 0.3, 10.7, 11.1, 11.4], "r²SCAN+rVV10": [-0.46, 0.26, 11.1, 11.5, 11.7], "optB88-vdW": [-0.33, 0.32, 10.5, 10.9, 11.2], "RPBE": [-0.24, 0.34, 10.3, 10.8, 11.1], "bonds_at_the_saddle": "C–H 1.40 Å", "log10_prefactor": 13.7}, {"step": "Rh(CH3C(O)CHC(CH2)O)* → Rh* + CH3C(O)CHC(CH2)O*", "rev-vdW-DF2": [0.05, 2.2, 4.0, 5.3], "r²SCAN+rVV10": [-0.01, 0.92, 3.0, 4.7, 5.8], "optB88-vdW": [0.04, 0.96, 2.4, 4.2, 5.5], "RPBE": [0.17, 1.09, 1.2, 3.2, 4.6], "bonds_at_the_saddle": "Rh–C 3.07 Å", "log10_prefactor": 12.7}, {"step": "cyclo[CCH2CHCHCCHCHCH]* → cyclo[CCHCHCHCCHCHCH]* + H*", "rev-vdW-DF2": [-0.14, 0.51, 9.0, 9.7, 10.2], "r²SCAN+rVV10": [-0.2, 0.5, 9.1, 9.8, 10.3], "optB88-vdW": [-0.08, 0.59, 8.1, 9.0, 9.6], "RPBE": [-0.05, 0.6, 8.0, 8.9, 9.5], "bonds_at_the_saddle": "C–H 1.55 Å", "log10_prefactor": 14.2}, {"step": "cyclo[CCHCHCHCCHCHCH]* → CHCHCCHCHCHCCH*", "rev-vdW-DF2": [-1.27, 0.71, 6.2, 7.5, 8.4], "r²SCAN+rVV10": [-1.43, 0.74, 5.9, 7.2, 8.1], "optB88-vdW": [-1.28, 0.74, 5.9, 7.2, 8.2], "RPBE": [-1.23, 0.77, 5.6, 7.0, 7.9], "bonds_at_the_saddle": "C–C 1.92 Å", "log10_prefactor": 13.8}, {"step": "CH3C(O)CHC(CH2)O* → CH2C(O)CHC(CH2)O* + H*", "rev-vdW-DF2": [-0.44, 0.26, 11.3, 11.6, 11.8], "r²SCAN+rVV10": [-0.57, 0.2, 12.0, 12.2, 12.3], "optB88-vdW": [-0.39, 0.34, 10.5, 10.9, 11.2], "RPBE": [-0.29, 0.38, 10.1, 10.6, 10.9], "bonds_at_the_saddle": "C–H 1.41 Å", "log10_prefactor": 13.9}, {"step": "CH2C(O)CHC(CH2)O* → CH2C(O)CHC(CH)O* + H*", "rev-vdW-DF2": [0.24, 0.77, 6.3, 7.6, 8.4], "r²SCAN+rVV10": [0.24, 0.81, 6.0, 7.2, 8.1], "optB88-vdW": [0.32, 0.86, 5.4, 6.8, 7.8], "RPBE": [0.25, 0.78, 6.3, 7.5, 8.4], "bonds_at_the_saddle": "C–H 1.61 Å", "log10_prefactor": 14.3}, {"step": "CHCHCCHCHCHCCH* → CHCHCCHCHCHCC* + H*", "rev-vdW-DF2": [0.21, 0.85, 5.4, 6.8, 7.8], "r²SCAN+rVV10": [0.11, 0.8, 5.8, 7.1, 8.1], "optB88-vdW": [0.27, 0.91, 4.7, 6.2, 7.3], "RPBE": [0.27, 0.9, 4.8, 6.3, 7.4], "bonds_at_the_saddle": "C–H 1.58 Å", "log10_prefactor": 14.2}, {"step": "CH2C(O)CHC(CH)O* → CH2C(O)CHC(C)O* + H*", "rev-vdW-DF2": [-0.04, 0.64, 8.2, 9.2, 9.9], "r²SCAN+rVV10": [-0.04, 0.69, 7.6, 8.7, 9.5], "optB88-vdW": [0.03, 0.71, 7.4, 8.6, 9.4], "RPBE": [-0.2, 0.48, 9.8, 10.6, 11.1], "bonds_at_the_saddle": "C–H 1.42 Å", "log10_prefactor": 14.8}, {"step": "CHCHCCHCHCHCC* → CHCCHCHCHCC* + CH*", "rev-vdW-DF2": [-0.53, 1.17, 2.0, 4.1, 5.5], "r²SCAN+rVV10": [-0.61, 1.2, 1.7, 3.8, 5.3], "optB88-vdW": [-0.42, 1.3, 0.6, 2.9, 4.5], "RPBE": [-0.49, 1.23, 1.3, 3.5, 5.0], "bonds_at_the_saddle": "C–C 1.65 Å", "log10_prefactor": 14.3}, {"step": "CH2C(O)CHC(C)O* → CH2C(O)CHCO* + C*", "rev-vdW-DF2": [-1.03, 0.89, 4.2, 5.8, 6.9], "r²SCAN+rVV10": [-1.3, 0.89, 4.2, 5.8, 6.9], "optB88-vdW": [-0.93, 0.95, 3.6, 5.3, 6.5], "RPBE": [-0.67, 1.0, 3.0, 4.8, 6.1], "bonds_at_the_saddle": "C–C 1.82 Å", "log10_prefactor": 13.6}, {"step": "CHCCHCHCHCC* → CCCHCHCHCC* + H*", "rev-vdW-DF2": [0.28, 0.92, 4.7, 6.2, 7.3], "r²SCAN+rVV10": [0.18, 0.88, 5.1, 6.5, 7.6], "optB88-vdW": [0.33, 0.98, 4.1, 5.7, 6.8], "RPBE": [0.34, 0.98, 4.1, 5.7, 6.9], "bonds_at_the_saddle": "C–H 1.58 Å", "log10_prefactor": 14.3}, {"step": "CCCHCHCHCC* → CCHCHCHCC* + C*", "rev-vdW-DF2": [-0.51, 1.48, -1.5, 1.2, 3.1], "r²SCAN+rVV10": [-0.55, 1.61, -2.9, 0.0, 2.1], "optB88-vdW": [-0.46, 1.43, -1.0, 1.6, 3.5], "RPBE": [-0.69, 1.08, 2.7, 4.7, 6.1], "bonds_at_the_saddle": "C–C 1.91 Å", "log10_prefactor": 14.2}, {"step": "CH2C(O)CHCO* → CHC(O)CHCO* + H*", "rev-vdW-DF2": [0.38, 0.96, 4.5, 6.1, 7.2], "r²SCAN+rVV10": [0.39, 1.02, 3.9, 5.6, 6.7], "optB88-vdW": [0.45, 1.05, 3.6, 5.3, 6.5], "RPBE": [0.35, 0.94, 4.8, 6.3, 7.3], "bonds_at_the_saddle": "C–H 1.59 Å", "log10_prefactor": 14.5}, {"step": "CHC(O)CHCO* → CC(O)CHCO* + H*", "rev-vdW-DF2": [0.04, 0.68, 7.7, 8.8, 9.6], "r²SCAN+rVV10": [0.02, 0.72, 7.3, 8.5, 9.3], "optB88-vdW": [0.1, 0.74, 7.0, 8.3, 9.1], "RPBE": [-0.12, 0.53, 9.3, 10.1, 10.7], "bonds_at_the_saddle": "C–H 1.46 Å", "log10_prefactor": 14.8}, {"step": "CC(O)CHCO* → OCCHCO* + C*", "rev-vdW-DF2": [-0.56, 0.8, 5.5, 7.0, 8.0], "r²SCAN+rVV10": [-0.67, 0.82, 5.3, 6.8, 7.9], "optB88-vdW": [-0.52, 0.84, 5.2, 6.7, 7.8], "RPBE": [-0.46, 0.9, 4.5, 6.1, 7.3], "bonds_at_the_saddle": "C–C 2.14 Å", "log10_prefactor": 14.0}, {"step": "CCHCHCHCC* → CCCHCHCC* + H*", "rev-vdW-DF2": [-0.16, 0.51, 8.7, 9.4, 9.9], "r²SCAN+rVV10": [-0.34, 0.38, 10.0, 10.5, 10.9], "optB88-vdW": [-0.03, 0.66, 7.1, 8.1, 8.8], "RPBE": [0.14, 0.81, 5.5, 6.7, 7.6], "bonds_at_the_saddle": "C–H 1.55 Å", "log10_prefactor": 13.9}, {"step": "OCCHCO* → CHCO* + CO*", "rev-vdW-DF2": [-0.97, 0.23, 11.4, 11.8, 12.1], "r²SCAN+rVV10": [-0.96, 0.31, 10.6, 11.2, 11.5], "optB88-vdW": [-0.96, 0.26, 11.1, 11.6, 11.9], "RPBE": [-1.18, 0.07, 13.0, 13.1, 13.1], "bonds_at_the_saddle": "C–C 1.78 Å", "log10_prefactor": 13.9}, {"step": "CHCO* → CO* + CH*", "rev-vdW-DF2": [-1.21, 0.3, 10.0, 10.5, 10.9], "r²SCAN+rVV10": [-1.34, 0.27, 10.3, 10.7, 11.1], "optB88-vdW": [-1.17, 0.36, 9.4, 10.0, 10.4], "RPBE": [-1.23, 0.3, 10.0, 10.5, 10.8], "bonds_at_the_saddle": "C–C 1.59 Å", "log10_prefactor": 13.1}, {"step": "CO* → CO(g)", "times": "2", "rev-vdW-DF2": [2.12, 2.12, -6.1, -2.3, 0.3], "r²SCAN+rVV10": [2.33, 2.33, -8.4, -4.2, -1.3], "optB88-vdW": [2.06, 2.06, -5.5, -1.8, 0.7], "RPBE": [1.66, 1.66, -1.3, 1.7, 3.7], "log10_prefactor": 16.3}, {"step": "CH* → C* + H*", "times": "2", "rev-vdW-DF2": [-0.2, 0.64, 7.6, 8.6, 9.3], "r²SCAN+rVV10": [-0.31, 0.61, 8.0, 9.0, 9.6], "optB88-vdW": [-0.14, 0.74, 6.7, 7.8, 8.7], "RPBE": [-0.11, 0.73, 6.7, 7.9, 8.7], "bonds_at_the_saddle": "C–H 1.39 Å", "log10_prefactor": 14.3}, {"step": "2 H* → H2*, with no saddle by assumption", "times": "17/2", "note": "Many starts of H2* fell apart as they relaxed on the learned potential PET-MAD, so the simulation lets it split and rejoin with no saddle, beside any path that has one. DFT didn't test that.", "reaction_energy_eV": {"r²SCAN+rVV10": 1.2, "optB88-vdW": 0.89, "RPBE": 0.8}}, {"step": "H2* → H2(g)", "times": "17/2", "rev-vdW-DF2": [0.05, 0.05, 11.3, 11.2, 11.2], "r²SCAN+rVV10": [0.08, 0.08, 11.0, 11.0, 11.0], "optB88-vdW": [0.07, 0.07, 11.1, 11.1, 11.1], "RPBE": [-0.05, 0.0, 12.4, 12.1, 11.9], "log10_prefactor": 11.7}, {"step": "Rh* → Rh(s)", "reaction_energy_eV": {"rev-vdW-DF2": -0.83, "r²SCAN+rVV10": -0.84, "optB88-vdW": -0.76, "RPBE": -0.67}}]}, {"dose": "H2", "sum": "CCCHCHCC* + 21 H2(g) + 5 C* → 11 CH4(g)", "steps": [{"step": "CCCHCHCC* → CCHCHCC* + C*", "rev-vdW-DF2": [-0.12, 1.32, 0.1, 2.5, 4.2], "r²SCAN+rVV10": [-0.11, 1.41, -0.8, 1.7, 3.5], "optB88-vdW": [-0.09, 1.33, 0.0, 2.4, 4.1], "RPBE": [-0.21, 1.23, 1.1, 3.3, 4.9], "bonds_at_the_saddle": "C–C 1.92 Å", "log10_prefactor": 14.1}, {"step": "CCHCHCC* → CCHCHC* + C*", "rev-vdW-DF2": [-1.08, 0.86, 3.5, 5.0, 6.1], "r²SCAN+rVV10": [-1.31, 0.79, 4.2, 5.6, 6.6], "optB88-vdW": [-0.9, 2.1, 3.8, 5.1], "RPBE": [-0.89, 2.1, 3.9, 5.1], "bonds_at_the_saddle": "C–C 1.81 Å", "log10_prefactor": 12.5}, {"step": "CCHCHC* → CHCHC* + C*", "rev-vdW-DF2": [0.09, 1.32, -0.6, 1.8, 3.5], "r²SCAN+rVV10": [-0.02, 1.3, -0.4, 1.9, 3.6], "optB88-vdW": [0.11, 1.35, -0.9, 1.6, 3.3], "RPBE": [0.13, 1.38, -1.2, 1.3, 3.0], "bonds_at_the_saddle": "C–C 1.78 Å", "log10_prefactor": 13.4}, {"step": "CHCHC* → C2H2* + C*", "rev-vdW-DF2": [-1.18, 0.28, 10.6, 11.0, 11.3], "r²SCAN+rVV10": [-1.29, 0.26, 10.9, 11.2, 11.5], "optB88-vdW": [-1.09, 0.41, 9.1, 9.8, 10.3], "RPBE": [-1.07, 0.4, 9.3, 10.0, 10.4], "bonds_at_the_saddle": "C–C 1.74 Å", "log10_prefactor": 13.5}, {"step": "H2(g) → H2*", "times": "21", "rev-vdW-DF2": [-0.05, 0.0, 5.8, 5.7, 5.7], "r²SCAN+rVV10": [-0.08, 0.0, 5.8, 5.7, 5.7], "optB88-vdW": [-0.07, 0.0, 5.8, 5.7, 5.7], "RPBE": [0.05, 0.05, 5.8, 5.7, 5.7]}, {"step": "C2H2* → CHC* + H*", "rev-vdW-DF2": [0.09, 0.79, 6.3, 7.5, 8.4], "r²SCAN+rVV10": [-0.01, 0.75, 6.7, 7.9, 8.7], "optB88-vdW": [0.17, 0.86, 5.4, 6.9, 7.9], "RPBE": [0.16, 0.84, 5.7, 7.1, 8.1], "bonds_at_the_saddle": "C–H 1.54 Å", "log10_prefactor": 14.5}, {"step": "CHC* → CH* + C*", "rev-vdW-DF2": [-0.84, 1.13, 1.2, 3.2, 4.6], "r²SCAN+rVV10": [-0.97, 1.11, 1.4, 3.4, 4.8], "optB88-vdW": [-0.72, 1.21, 0.3, 2.5, 4.0], "RPBE": [-0.74, 1.21, 0.4, 2.5, 4.1], "bonds_at_the_saddle": "C–C 1.92 Å", "log10_prefactor": 13.1}, {"step": "H2* → 2 H*, with no saddle by assumption", "times": "21", "note": "Many starts of H2* fell apart as they relaxed on the learned potential PET-MAD, so the simulation lets it split and rejoin with no saddle, beside any path that has one. DFT didn't test that.", "reaction_energy_eV": {"r²SCAN+rVV10": -1.2, "optB88-vdW": -0.89, "RPBE": -0.8}}, {"step": "C* + H* → CH*", "times": "10", "rev-vdW-DF2": [0.2, 0.85, 4.3, 5.8, 6.9], "r²SCAN+rVV10": [0.31, 0.92, 3.6, 5.2, 6.4], "optB88-vdW": [0.14, 0.87, 4.0, 5.6, 6.7], "RPBE": [0.11, 0.84, 4.4, 5.9, 7.0], "bonds_at_the_saddle": "C–H 1.39 Å", "log10_prefactor": 13.3}, {"step": "CH* + H* → CH2*", "times": "11", "rev-vdW-DF2": [0.77, 0.79, 4.3, 5.9, 7.0], "r²SCAN+rVV10": [0.81, 0.84, 3.8, 5.5, 6.7], "optB88-vdW": [0.76, 0.81, 4.3, 5.8, 6.9], "RPBE": [0.74, 0.77, 4.6, 6.1, 7.2], "bonds_at_the_saddle": "C–H 1.42 Å", "log10_prefactor": 12.8}, {"step": "CH2* + H* → CH3*", "times": "11", "rev-vdW-DF2": [0.22, 0.56, 6.2, 7.5, 8.3], "r²SCAN+rVV10": [0.33, 0.67, 5.1, 6.5, 7.5], "optB88-vdW": [0.08, 0.45, 7.4, 8.4, 9.2], "RPBE": [0.04, 0.42, 7.6, 8.6, 9.3], "bonds_at_the_saddle": "C–H 1.66 Å", "log10_prefactor": 12.4}, {"step": "CH3* + H* → CH4*", "times": "11", "rev-vdW-DF2": [0.12, 0.59, 7.1, 8.3, 9.2], "r²SCAN+rVV10": [0.27, 0.69, 6.1, 7.5, 8.4], "optB88-vdW": [0.0, 0.57, 7.4, 8.5, 9.3], "RPBE": [-0.28, 0.46, 8.5, 9.4, 10.1], "bonds_at_the_saddle": "C–H 1.53 Å", "log10_prefactor": 13.5}, {"step": "CH4* → CH4(g)", "times": "11", "rev-vdW-DF2": [0.15, 0.15, 11.0, 11.2, 11.2], "r²SCAN+rVV10": [0.22, 0.22, 10.3, 10.6, 10.7], "optB88-vdW": [0.2, 0.2, 10.6, 10.8, 10.9], "RPBE": [-0.13, 0.0, 13.0, 13.1, 13.1], "log10_prefactor": 12.5}]}]}, "competing_reactions": {"fastest_steps_of_each_reactant_and_ligand": {"Rh(acac)(cod)*": [{"step": "Rh(acac)(cod)* → Rh(cyclo[CCH2CH2CHCHCH2CH2CH])(acac)* + H*", "values": "as above"}, {"step": "Rh(acac)(cod)* → Rh(cyclo[CH2CH2CHCHCH2CHCHCH])(acac)* + H*", "rev-vdW-DF2": [-0.25, 0.5, 8.8, 9.5, 10.0], "r²SCAN+rVV10": [-0.38, 0.47, 9.1, 9.7, 10.2], "optB88-vdW": [-0.12, 0.6, 7.7, 8.6, 9.2], "RPBE": [0.14, 0.79, 5.8, 7.0, 7.9], "bonds_at_the_saddle": "C–H 1.50 Å", "log10_prefactor": 13.9}, {"step": "Rh(acac)(cod)* → Rh(CH3C(O)CHC(CH2)O)(cod)* + H*", "rev-vdW-DF2": [-0.3, 0.57, 8.0, 8.7, 9.3], "r²SCAN+rVV10": [-0.35, 0.49, 8.8, 9.4, 9.9], "optB88-vdW": [-0.28, 0.64, 7.2, 8.1, 8.7], "RPBE": [-0.33, 0.88, 4.7, 6.0, 7.0], "bonds_at_the_saddle": "C–H 1.48 Å", "log10_prefactor": 13.7}, {"step": "Rh(acac)(cod)* → Rh(acac)(cod)(g)", "rev-vdW-DF2": [3.26, 3.26, -15.6, -9.4, -5.1], "r²SCAN+rVV10": [4.0, 4.0, -23.5, -15.9, -10.7], "optB88-vdW": [3.23, 3.23, -15.3, -9.2, -4.9], "RPBE": [-0.02, 0.0, 13.0, 13.1, 13.1], "log10_prefactor": 19.3}], "H2*": [{"step": "H2* → 2 H*", "note": "Its lowest proposed path had no saddle. Any further barrier is the height of a pose on that path over the lowest one.", "rev-vdW-DF2": [0.01, 12.6, 12.7, 12.8], "r²SCAN+rVV10": [-1.2, 0.03, 12.4, 12.5, 12.6], "optB88-vdW": [-0.89, 0.01, 12.6, 12.7, 12.8], "RPBE": [-0.8, 0.0, 13.0, 13.1, 13.1], "log10_prefactor": 12.8}, {"step": "H2* → H2(g)", "values": "as above"}], "acac*": [{"step": "acac* → CH3C(O)CHC(CH2)O* + H*", "rev-vdW-DF2": [-0.43, 0.29, 10.1, 10.4, 10.6], "r²SCAN+rVV10": [-0.61, 0.18, 11.2, 11.3, 11.4], "optB88-vdW": [-0.36, 0.39, 9.0, 9.5, 9.8], "RPBE": [-0.03, 0.65, 6.2, 7.2, 7.9], "bonds_at_the_saddle": "C–H 1.43 Å", "log10_prefactor": 12.9}], "cod*": [{"step": "cod* → cyclo[CH2CH2CHCHCH2CHCHCH]* + H*", "rev-vdW-DF2": [-0.54, 0.13, 12.2, 12.3, 12.3], "r²SCAN+rVV10": [-0.64, 0.08, 12.7, 12.7, 12.7], "optB88-vdW": [-0.49, 0.21, 11.4, 11.6, 11.8], "RPBE": [-0.41, 0.23, 11.1, 11.4, 11.6], "bonds_at_the_saddle": "C–H 1.36 Å", "log10_prefactor": 13.4}, {"step": "cod* → cyclo[CCH2CH2CHCHCH2CH2CH]* + H*", "rev-vdW-DF2": [-0.37, 0.37, 10.5, 10.9, 11.1], "r²SCAN+rVV10": [-0.52, 0.25, 11.7, 11.9, 12.0], "optB88-vdW": [-0.24, 0.53, 8.7, 9.4, 9.9], "RPBE": [-0.18, 0.58, 8.2, 9.0, 9.5], "bonds_at_the_saddle": "C–H 1.48 Å", "log10_prefactor": 14.1}, {"step": "cod* → cod(g)", "rev-vdW-DF2": [2.36, 2.36, -7.3, -2.9, 0.2], "r²SCAN+rVV10": [2.82, 2.82, -12.2, -6.9, -3.2], "optB88-vdW": [2.28, 2.28, -6.4, -2.1, 0.9], "RPBE": [0.3, 0.3, 13.0, 13.1, 13.1], "log10_prefactor": 17.9}]}, "the_precursor_alone": {"about": "One dose and purge of the precursor on the clean face at 400 °C, in rev-vdW-DF2's simulation.", "gases_given_off_less_taken_up_per_nm2": {"H2(g)": 8.9, "CO(g)": 2.0, "Rh(acac)(cod)(g)": -1.0}, "left_on_each_nm2": {"C*": 6.4, "CCCHCHCC*": 0.74, "CCHCHCC*": 0.068}, "one_of_its_routes": "Rh(acac)(cod)(g) → Rh(s) + CCCHCHCC* + 2 CO(g) + 17/2 H2(g) + 5 C*", "steps": [{"step": "Rh(acac)(cod)(g) → Rh(acac)(cod)*", "values": "as above"}, {"step": "Rh(acac)(cod)* → Rh(cod)* + acac*", "rev-vdW-DF2": [-0.29, 0.53, 7.5, 8.6, 9.3], "r²SCAN+rVV10": [-0.17, 0.67, 6.0, 7.3, 8.2], "optB88-vdW": [-0.32, 0.43, 8.6, 9.5, 10.1], "RPBE": [-0.85, 0.0, 13.0, 13.1, 13.1], "bonds_at_the_saddle": "Rh–O 3.32 Å", "log10_prefactor": 13.2}, {"step": "Rh(cod)* → Rh(cyclo[CCH2CH2CHCHCH2CH2CH])* + H*", "rev-vdW-DF2": [-0.18, 0.39, 10.0, 10.3, 10.5], "r²SCAN+rVV10": [-0.38, 0.24, 11.6, 11.6, 11.7], "optB88-vdW": [0.01, 0.59, 7.9, 8.6, 9.1], "RPBE": [0.41, 0.97, 3.8, 5.2, 6.2], "bonds_at_the_saddle": "C–H 1.44 Å", "log10_prefactor": 13.7}, {"step": "Rh(cyclo[CCH2CH2CHCHCH2CH2CH])* → Rh* + cyclo[CCH2CH2CHCHCH2CH2CH]*", "rev-vdW-DF2": [0.19, 1.6, 3.7, 5.1], "r²SCAN+rVV10": [0.12, 1.14, 1.8, 3.9, 5.3], "optB88-vdW": [0.19, 1.1, 2.3, 4.3, 5.6], "RPBE": [0.47, 1.44, -1.3, 1.3, 3.1], "bonds_at_the_saddle": "Rh–C 2.63 Å", "log10_prefactor": 13.9}, {"step": "cyclo[CCH2CH2CHCHCH2CH2CH]* → cyclo[CCH2CH2CHCHCH2CHCH]* + H*", "values": "as above"}, {"step": "cyclo[CCH2CH2CHCHCH2CHCH]* → cyclo[CCH2CH2CHCCH2CHCH]* + H*", "values": "as above"}, {"step": "cyclo[CCH2CH2CHCCH2CHCH]* → cyclo[CCH2CHCHCCH2CHCH]* + H*", "values": "as above"}, {"step": "cyclo[CCH2CHCHCCH2CHCH]* → cyclo[CCH2CHCHCCHCHCH]* + H*", "values": "as above"}, {"step": "cyclo[CCH2CHCHCCHCHCH]* → cyclo[CCHCHCHCCHCHCH]* + H*", "values": "as above"}, {"step": "cyclo[CCHCHCHCCHCHCH]* → CHCHCCHCHCHCCH*", "values": "as above"}, {"step": "acac* → CH3C(O)CHC(CH2)O* + H*", "values": "as above"}, {"step": "CH3C(O)CHC(CH2)O* → CH2C(O)CHC(CH2)O* + H*", "values": "as above"}, {"step": "CH2C(O)CHC(CH2)O* → CH2C(O)CHC(CH)O* + H*", "values": "as above"}, {"step": "CHCHCCHCHCHCCH* → CHCHCCHCHCHCC* + H*", "values": "as above"}, {"step": "CH2C(O)CHC(CH)O* → CH2C(O)CHC(C)O* + H*", "values": "as above"}, {"step": "CHCHCCHCHCHCC* → CHCCHCHCHCC* + CH*", "values": "as above"}, {"step": "CH2C(O)CHC(C)O* → CH2C(O)CHCO* + C*", "values": "as above"}, {"step": "CHCCHCHCHCC* → CCCHCHCHCC* + H*", "values": "as above"}, {"step": "CCCHCHCHCC* → CCHCHCHCC* + C*", "values": "as above"}, {"step": "CH2C(O)CHCO* → CHC(O)CHCO* + H*", "values": "as above"}, {"step": "CHC(O)CHCO* → CC(O)CHCO* + H*", "values": "as above"}, {"step": "CC(O)CHCO* → OCCHCO* + C*", "values": "as above"}, {"step": "CCHCHCHCC* → CCCHCHCC* + H*", "values": "as above"}, {"step": "OCCHCO* → CHCO* + CO*", "values": "as above"}, {"step": "CHCO* → CO* + CH*", "values": "as above"}, {"step": "CO* → CO(g)", "times": "2", "values": "as above"}, {"step": "CH* → C* + H*", "times": "2", "values": "as above"}, {"step": "2 H* → H2*, with no saddle by assumption", "times": "17/2", "values": "as above"}, {"step": "H2* → H2(g)", "times": "17/2", "values": "as above"}, {"step": "Rh* → Rh(s)", "values": "as above"}]}, "by_thermodynamics": {"about": "Each reactant's most favourable overall reaction by itself or with the film, whatever its rate, among the calculated solids and this network's gases, by rev-vdW-DF2's free energy at 300 °C.", "Rh(acac)(cod)": {"reaction": "Rh(acac)(cod)(g) → Rh(s) + 29/4 C(s) + CO2(g) + 19/4 CH4(g)", "electronic energy, and free energy at 200, 300 and 400 °C with each gas at 1 bar, in eV": {"rev-vdW-DF2": [-4.42, -7.87, -8.51, -9.13], "r²SCAN+rVV10": [-4.42, -7.87, -8.51, -9.14], "optB88-vdW": [-4.48, -7.93, -8.57, -9.19], "RPBE": [-4.36, -7.81, -8.45, -9.07]}, "agreement": "The functionals agree on the sign at 300 °C, where they differ by up to 0.12 eV, or 1% of its mean size."}, "H2": "none"}, "decomposition_in_the_gas": {"method": "Single points in Gaussian bases in our DFT code, on PBE0-D3(BJ) structures, for the single steps that a search with the learned potential OrbMol-v2 found likeliest. Saddles have transition-state theory's rates, and bonds that break without one a ceiling, from rejoining at every collision. The rates are for 10 Pa of the vapour in 100 Pa of N2, and are forward ones alone, so less is lost where the products rejoin. Surfaces, chains and routes of several steps aren't counted, and can be far faster. Against 5 measured rates of silanes' and aluminium alkyls' eliminations at high pressure, the rates were off by a mean factor of 18.1 in ωB97M-V, 19.8 in PBE0-D3(BJ) and 86.0 in r²SCAN-D4. As free-energy barriers, in ωB97M-V, 8 differences between them of over 0.2 eV (0.68 on average) were 29% off, and 100% had the right sign. So ωB97M-V missed our pass mark (tenfold, with differences under 50% off and 85% right in sign). No transition metal's rate was checked, nor the slowing at low pressure. These rates aren't in the simulation.", "Rh(acac)(cod)": {"fastest_at_400_°C": "Rh(acac)(cod) → Rh(CH3)(cod) + CH3C(O)CHCO", "doubts": ["A cyclic diene can pass its hydrogens to the metal and on to another ligand, or lose them as H2, in several steps, which the total lacks."], "log10 of a ceiling on the calculated channels' forward rate per second at 200, 300 and 400 °C": {"ωB97M-V": [-12.1, -6.2, -2.0], "PBE0-D3(BJ)": [-12.2, -6.2, -2.1], "r²SCAN-D4": [-12.0, -6.1, -1.9], "ωB97M(2)": [-13.1, -7.0, -2.7], "CCSD(T)": [-12.6, -6.6, -2.4]}}, "H2": {"fastest_at_400_°C": "H2 → 2 H", "log10 of a ceiling on the calculated channels' forward rate per second at 200, 300 and 400 °C": {"ωB97M-V": [-39.8, -31.6, -25.8], "PBE0-D3(BJ)": [-38.0, -30.1, -24.5], "r²SCAN-D4": [-39.4, -31.3, -25.6], "ωB97M(2)": [-39.8, -31.6, -25.8], "CCSD(T)": [-40.2, -31.9, -26.1]}}}}, "simulated_growth": {"about": "Simulated every 25 °C. Growth is the metal's atoms a nm² in the last cycle, and counts from 0.15. It's unlimited, as in chemical vapour deposition, if it's over 30 or if a dose of the precursor by itself still deposits over a quarter as much after 200 to 1,900 s of it, on the shared steps, which lack any traps or routes that this cycle's add. That deposit may then still be changing, by tenfold or more. What one reactant deposits otherwise is named at about that share, and etching is a net loss of the metal. Such rates assume an endless supply of gas. Self-limited growth needn't be saturated, since the cycle may clear the residues that stop a reactant by itself. A window is where growth is self-limited, the metal's share of the deposit is within 9 at.% of the film's, the precursor doesn't go on depositing with its residues, and no foreign solid is named. One is named only if it's favoured at the end of every dose (in unlimited growth, of the precursor's), among the elements and the incomplete set of compounds, nearly all binary, that were calculated. The face also has to hold over one atom a nm² of each of its foreign elements, even if only in whole ligands, so a solid may be favoured within a window too. Of several, the one that gains most for each of its atoms is named, though another may be more stable. All four functionals put every checked deposition from a halide, a carbonyl or RuO4 too far uphill, by about half of its enthalpy's mean size, so a lack of growth, or etching, may be false even where they agree.", "doubt": "The precursor's carbon has no sink in the model's main runs, so any that stays shuts the face, and limits the growth by assumption. A lack of deposition by the precursor alone, or a window's upper end, is therefore no sign that it's stable. In the other limit, if its carbon can also become graphite with no barrier, which may be too easy, the precursor alone first goes on depositing at 275 °C in rev-vdW-DF2. Only bare C atoms and chains become graphite, so any other fragments can jam the face, and delay that by over 100 K.", "rev-vdW-DF2": {"outcomes": {"50 to 100 °C": "no growth of Rh", "125 to 200 °C": "no growth of Rh, with solid C favoured", "225 to 650 °C": "no growth of Rh"}, "°C": [100, 150, 200, 250, 300, 350, 400], "Rh in a cycle": [0.0062, 0, 0, 0.069, 0.082, 0.094, 0.079], "Rh from the precursor alone, with no sink for its carbon": [0, 0, 0, 0, 0, 0, 0], "Rh from the precursor alone, if its residues can form solids, and its carbon graphite, with no barrier": [0, 0.0052, 0, 0.043, 2.4, 7.3, 62], "still_changing_in_the_last_cycle": "125 °C", "C left in broken ligands by its first dose": [18, 17, 14, 14, 13, 12, 11], "at_400_°C_where_the_cycles_give_no_growth": {"left_on_each_nm2": {"C*": 6.4}, "most_limiting_step": "CH3* + H* → CH4*, in the dose and purge of H2. Its barrier on the bare face is 0.59 eV. Made ten times faster both ways, it raises the growth a few cycles later from 0.079 to 0.43, the most of 36 tried that pile up no residue. Over the last 20 of 200 more cycles the mean growth is 0.43 with that haste, and 0.079 without."}}, "r²SCAN+rVV10": {"outcomes": {"50 to 275 °C": "no growth of Rh", "300 to 550 °C": "self-limited growth", "575 to 650 °C": "no growth of Rh"}, "°C": [100, 150, 200, 250, 300, 350, 400], "Rh in a cycle": [0, 0, 0, 0.02, 0.16, 0.25, 0.35], "Rh from the precursor alone, with no sink for its carbon": [0, 0, 0, 0, 0, 0, 0], "Rh from the precursor alone, if its residues can form solids, and its carbon graphite, with no barrier": [0, 0, 0, 0, 0.099, 2.2, 7.6], "still_changing_in_the_last_cycle": "150 °C", "C left in broken ligands by its first dose": [18, 20, 19, 16, 16, 15, 14], "at_275_°C_where_the_cycles_give_no_growth": {"left_on_each_nm2": {"CCCHCHCHCC*": 2.0, "C*": 1.3}, "most_limiting_step": "CCCHCHCHCC* → CCHCHCHCC* + C*, in the dose and purge of H2. Its barrier on the bare face is 1.61 eV. Made ten times faster both ways, it raises the growth a few cycles later from 0.062 to 0.16, the most of 29 tried that pile up no residue. Over the last 20 of 200 more cycles the mean growth is 0.17 with that haste, and 0.062 without."}}, "optB88-vdW": {"outcomes": {"50 to 100 °C": "no growth of Rh, with solid C favoured", "125 °C": "no growth of Rh", "150 to 175 °C": "no growth of Rh, with solid C favoured", "200 to 225 °C": "no growth of Rh", "250 to 475 °C": "self-limited growth, with solid C favoured", "500 to 650 °C": "no growth of Rh, with solid C favoured"}, "°C": [100, 150, 200, 250, 300, 350, 400], "Rh in a cycle": [0, 0, 0.015, 0.18, 0.24, 0.3, 0.26], "Rh from the precursor alone, with no sink for its carbon": [0, 0, 0, 0, 0, 0, 0], "Rh from the precursor alone, if its residues can form solids, and its carbon graphite, with no barrier": [0.0051, 0.0061, 0, 0, 2.8, 6.3, 43], "C left in broken ligands by its first dose": [19, 21, 16, 16, 16, 15, 15], "at_225_°C_where_the_cycles_give_no_growth": {"left_on_each_nm2": {"C*": 1.8, "CCHCHC*": 1.4, "CCCHCHCHCC*": 0.89, "CCCHCHCC*": 0.12}, "most_limiting_step": "CH3* + H* → CH4*, in the dose and purge of H2. Its barrier on the bare face is 0.57 eV. Made ten times faster both ways, it raises the growth a few cycles later from 0.079 to 0.15, the most of 32 tried that pile up no residue. Over the last 20 of 200 more cycles the mean growth is 0.13 with that haste, and 0.079 without."}}, "RPBE": {"outcomes": {"50 to 650 °C": "no growth of Rh"}, "°C": [100, 150, 200, 250, 300, 350, 400], "Rh in a cycle": [0, 0, 0, 0, 0, 0, 0], "Rh from the precursor alone, with no sink for its carbon": [0, 0, 0, 0, 0, 0, 0], "Rh from the precursor alone, if its residues can form solids, and its carbon graphite, with no barrier": [0, 0, 0, 0, 0, 0, 0], "C left in broken ligands by its first dose": [0.38, 0.33, 0.29, 0.26, 0.26, 0.27, 0.28], "at_400_°C_where_the_cycles_give_no_growth": {"left_on_each_nm2": {"C*": 3.5}, "most_limiting_step": "CH3* + H* → CH4*, in the dose and purge of H2. Its barrier on the bare face is 0.46 eV. Made ten times faster both ways, it raises the growth a few cycles later from 0.00053 to 0.0028, the most of 36 tried that pile up no residue. Over the last 20 of 200 more cycles the mean growth is 0.0028 with that haste, and 0.00053 without."}}, "rev-vdW-DF2, if every adsorbate crowds every other": {"50 to 375 °C": "no growth of Rh, with solid C favoured", "400 to 650 °C": "no growth of Rh"}}, "one_simulated_cycle": {"about": "Cycle 6 of rev-vdW-DF2's simulation at 400 °C, on each nm². Only the largest amounts are given.", "doses": [{"dose": "Rh(acac)(cod)", "gases_given_off_less_taken_up": {"H2(g)": 0.69, "CO(g)": 0.16, "Rh(acac)(cod)(g)": -0.079}, "left_after_its_purge": {"C*": 6.9, "CCCHCHCC*": 0.055}}, {"dose": "H2", "gases_given_off_less_taken_up": {"H2(g)": -1.6, "CH4(g)": 0.84, "C2H4(g)": 0.015}, "left_after_its_purge": {"C*": 6.4}}]}, "simulated_window_up_to_400_°C": {"rev-vdW-DF2": "none", "r²SCAN+rVV10": "300 to 400 °C", "optB88-vdW": "none", "RPBE": "none", "agreement": "The functionals disagree on whether there is one.", "rev-vdW-DF2, if every adsorbate crowds every other": "none", "what the precursor's own deposition leaves of each window if its carbon can also become graphite with no barrier": {"r²SCAN+rVV10": "300 °C"}, "self-limited growth, without the window's other conditions": {"rev-vdW-DF2": "none", "r²SCAN+rVV10": "300 to 400 °C", "optB88-vdW": "250 to 400 °C", "RPBE": "none"}}}